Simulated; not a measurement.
{"formula": "Na2Ta4O11", "space_group": "R-3c", "property": "relaxed structure and ground state", "method": {"name": "revPBE", "program": "dft", "in_general": "The crystal is relaxed with density functional theory in a plane-wave PAW code, using revPBE, a GGA functional, with spin. DFT starts from a learned potential's guess (PET-MAD or PET-OMat) where that lies near the starting structure, and from the starting structure too where the guess goes far. A few collinear magnetic orders are tried wherever a moment survives, and the relaxation keeps the starting symmetry unless such an order lowers it. All this is at 0 K, for perfectly ordered crystals, without zero-point energy, spin–orbit coupling, a Hubbard U or long-range dispersion forces."}, "structure": {"cell": {"a": 6.305, "c": 37.131}, "sites": [["Na", "12c", 0, 0, 0.1659], ["Ta", "6b", 0, 0, 0], ["Ta", "18e", 0.361, 0, 0.25], ["O", "12c", 0, 0, 0.0937], ["O", "18e", 0.7551, 0, 0.25], ["O", "36f", 0.0317, 0.2756, 0.5309]], "relaxed_in": "revPBE", "starting_structure": "a measured one from the Crystallography Open Database", "before_relaxation": {"space_group": "R-3c", "cell": {"a": 6.198, "c": 36.56}, "sites": [["Na", "12c", 0, 0, 0.1676], ["Ta", "6b", 0, 0, 0], ["Ta", "18e", 0.3661, 0, 0.25], ["O", "12c", 0, 0, 0.0939], ["O", "18e", 0.75, 0, 0.25], ["O", "36f", 0.0327, 0.2723, 0.5309]]}}, "values": {"volume_Å3_per_atom": 12.53, "density_g_per_cm3": 7.37, "formation_energy_eV_per_atom": -2.586, "band_gap_eV": 3.49, "least_direct_gap_eV": 3.59, "magnetic_order": "none"}, "measured": ["Measured at 293 K: a = 6.198 Å and c = 36.560 Å (Revue de Chimie Minerale 22, 817, 1985; COD 1518102). The relaxed volume is 5.1% larger. In the measured cell, the relaxed fractional coordinates put every atom within 0.07 Å of its measured place."], "notes_on_the_results": {"notes": ["Relaxed Na₂Ta₄O₁₁: space group R-3c, 34 atoms in the primitive cell, 12.53 Å³ per atom, 7.37 g/cm³", "Neighbours: Na has 7 O (3 at 2.50, 1 at 2.68 and 3 at 2.77 Å). Ta1 has 6 O at 2.01 Å [TaO₆ octahedron]. Ta2 has 7 O (6 at 1.98 to 2.06 and 1 at 2.48 Å) [TaO₇ pentagonal bipyramid]. O1 has 3 Ta at 2.06 Å and 1 Na at 2.68 Å. O2 has 3 Ta (2 at 2.01 and 1 at 2.48 Å, the nearest two 157° apart). O3 has 2 Ta at 1.98 and 2.01 Å (136° apart) and 2 Na at 2.50 and 2.77 Å. The shortest Ta–Ta distance is 3.50 Å, Na–Ta 3.64 Å and Na–Na 3.64 Å.", "Formation energy: −2.586 eV per atom, from bcc Na (space group Im-3m), bcc Ta (space group Im-3m) and O₂ molecules.", "Magnetism: no moments survive from a start with parallel spins.", "Band gap (revPBE): 3.49 eV, indirect, from Γ to the zone-boundary point k = (0, 0.5, 1). The least direct gap is 3.59 eV, at the zone-boundary point k = (0, 0.5, 1). Here k is in the reciprocal axes of the conventional cell."]}, "run_times": {"this_calculation": ["The learned potential PET-MAD, first guess at the structure, which DFT may not use (34 atoms): 15 s on 4 vCPUs (AMD EPYC).", "revPBE single point, 2 runs (34 atoms): 18 s (100 k-points) and 20 s (32 k-points, spin-polarised) on 4 vCPUs (Intel Xeon).", "revPBE relaxation (34 atoms, 32 k-points, 7 steps): 7 s on 16 vCPUs (AMD EPYC).", "revPBE single point with band energies (34 atoms, 25 k-points, bands at 39 k-points): 17 s on 16 vCPUs (Intel Xeon).", "revPBE single point with band energies, 2 runs (34 atoms, 25 k-points): 13 s (bands at 11 k-points) and 19 s (bands at 21 k-points) on 4 vCPUs (Intel Xeon).", "Together these used 12 vCPU-minutes."]}}